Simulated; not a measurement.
{"material": "amorphous Al₀.₆Sc₀.₄O₁.₅ on InGaAs₂", "family": "amorphous insulators on silicon, germanium and other cubic channels", "design": {"channel": "InGaAs2", "host": "Al", "guest": "Sc", "share": 0.4, "nitrogen": 0}, "what": "one periodic stack of amorphous Al₀.₆Sc₀.₄O₁.₅ and InGaAs₂(001), with two interfaces", "formula": "Al38Ga24In24Sc26As40O108", "method": "A stack is periodic, with two abrupt interfaces on InGaAs₂(001), and has no native oxide, interlayer, hydrogen or fixed charge. Both of the channel's faces end in Ga and In. The insulator has just enough extra anions to take the electrons of the faces' cut bonds. The channel is an unstrained, ordered cell of eight atoms, and not a random alloy. The insulator was melted and quenched between the faces by the learned potential PET-MAD, with every mass set to 25 u, under restraints that keep the channel whole, its back bonds free of anions, the anions apart and the film unpolarised. Then r²SCAN relaxed it for up to about eight steps at one k-point, with the channel's inner planes held, and lined up the two sides by the potentials at their atoms. The insulator's edges are medians over 6 cells of the glass alone, which PET-MAD quenched and r²SCAN relaxed. They are from PBE0 with 1/ε∞ of exact exchange, in one snapshot of PET-MAD's zero-point and 300 K vibrations. The channel's edges are HSE06's at r²SCAN's lattice, with the valence edge raised as spin–orbit coupling raises r²SCAN's. The code is our DFT code, but for the channel's lattice and spin–orbit shift and the glass's ε∞, which are VASP's.", "check_against_measurements": {"summary": "This method failed its check, against internal photoemission from one group on 12 channels and photoemission from seven groups on silicon. Between channels, a change in the insulator's conduction edge over the channel's valence edge was 0.68 eV off (root mean square), where 0.5 was allowed and predicting no change gives 0.70. A change of insulator was 0.69 eV off for electrons, against 0.64, and 0.87 for holes, against 0.92. Without silica, both were about twice as far off as predicting no change. Against internal photoemission, the conduction edges of insulators other than silica lay 0.5 eV too low on silicon, on average, and 0.5 eV too high on germanium. Barriers for holes were 0.7 eV too high on average, and Al₂O₃'s and HfO₂'s on silicon 0.9 to 2.3 eV too high. Nine of the alloy channels weren't compared, SiGe among them. The channel's gap, which the barrier for electrons subtracts, is unchecked, as are the density, the permittivity and the bonds.", "properties": {}}, "caveats": ["The potential feels no long-range field, and it sets where the ions near the interface end up, and so the interface's dipole. Melting eight pairs again in r²SCAN moved their mean barriers by up to 0.7 eV, and the standard errors leave that out.", "A stack has a gap if r²SCAN gives it over 0.3 eV at its one k-point. The others are averaged in, and the mean is unsound if they are the majority.", "By our own rule, a cell is partly crystallised if its cations' strongest Bragg peak is over half a perfect crystal's. Glassy ones have 0.15 to 0.4 of it, and some lie between.", "The hybrid's gaps of these glasses can miss those of real films by about 2 eV either way. Silica's is 9.9 eV against a measured 8.9 (Afanas'ev and Stesmans, 2000)."], "against_photoemission": "This very pair wasn't compared. In the check's Al₂O₃ on InGaAs₂, the insulator's conduction edge over the channel's valence edge is 0.27 eV below one group's measured value, and the barrier for holes is 1.33 eV above what follows from that group's gap of the insulator. This design may miss by another amount.", "this_stack": {"electron_barrier_ev": 2.455, "hole_barrier_ev": 3.538, "r2scan_gap_at_one_k_point_ev": 1.414}, "mean_of_all_stacks": {"electron_barrier_ev": 2.915, "hole_barrier_ev": 3.08, "percent_with_a_gap": 100.0}, "partly_crystallised": false, "strongest_bragg_peak_of_the_cations": 0.218, "mean_atom_of_the_channel_faces": {"bonds_to_insulator_anions": 2.25, "bonds_to_insulator_cations": 0.25, "bonds_along_the_face": 0.0, "share_with_under_four_bonds": 0.062}, "largest_force_left_ev_angstrom": 0.067, "quench_ps": 14.1, "structure_from_learned_potential": {"lattice_angstrom": [[11.782, 0.0, 0.0], [0.0, 11.782, 0.0], [0.0, 0.0, 32.325]], "sites_fractional": [["Ga", 0.0377, 0.0485, 0.4427], ["In", 0.2806, 0.2824, 0.4527], ["Ga", 0.0319, 0.5016, 0.4534], ["In", 0.2453, 0.727, 0.4637], ["Ga", 0.5681, 0.0229, 0.4576], ["In", 0.7413, 0.271, 0.4606], ["Ga", 0.4878, 0.499, 0.4479], ["In", 0.712, 0.7102, 0.4696], ["As", 0.1361, 0.3865, 0.404], ["As", 0.4102, 0.1276, 0.4168], ["As", 0.1266, 0.8762, 0.4123], ["As", 0.3857, 0.6425, 0.4088], ["As", 0.6124, 0.3759, 0.4073], ["As", 0.8868, 0.1544, 0.4083], ["As", 0.6356, 0.8662, 0.4127], ["As", 0.885, 0.6262, 0.4191], ["Ga", 0.0091, 0.2595, 0.3624], ["In", 0.2602, 0.0047, 0.3673], ["Ga", 0.0, 0.7553, 0.3679], ["In", 0.2631, 0.5159, 0.361], ["Ga", 0.5025, 0.2483, 0.3637], ["In", 0.761, 0.0068, 0.3662], ["Ga", 0.5087, 0.7606, 0.3644], ["In", 0.7577, 0.5073, 0.3666], ["As", 0.1151, 0.125, 0.3189], ["As", 0.385, 0.375, 0.3189], ["As", 0.1151, 0.625, 0.3189], ["As", 0.385, 0.875, 0.3189], ["As", 0.6151, 0.125, 0.3189], ["As", 0.885, 0.375, 0.3189], ["As", 0.6151, 0.625, 0.3189], ["As", 0.885, 0.875, 0.3189], ["Ga", 0.0, 0.0, 0.2733], ["In", 0.25, 0.25, 0.2733], ["Ga", 0.0, 0.5, 0.2733], ["In", 0.25, 0.75, 0.2733], ["Ga", 0.5, 0.0, 0.2733], ["In", 0.75, 0.25, 0.2733], ["Ga", 0.5, 0.5, 0.2733], ["In", 0.75, 0.75, 0.2733], ["As", 0.1151, 0.375, 0.2278], ["As", 0.385, 0.125, 0.2278], ["As", 0.1151, 0.875, 0.2278], ["As", 0.385, 0.625, 0.2278], ["As", 0.6151, 0.375, 0.2278], ["As", 0.885, 0.125, 0.2278], ["As", 0.6151, 0.875, 0.2278], ["As", 0.885, 0.625, 0.2278], ["Ga", 0.0, 0.25, 0.1822], ["In", 0.25, 0.0, 0.1822], ["Ga", 0.0, 0.75, 0.1822], ["In", 0.25, 0.5, 0.1822], ["Ga", 0.5, 0.25, 0.1822], ["In", 0.75, 0.0, 0.1822], ["Ga", 0.5, 0.75, 0.1822], ["In", 0.75, 0.5, 0.1822], ["As", 0.1151, 0.125, 0.1367], ["As", 0.385, 0.375, 0.1367], ["As", 0.1151, 0.625, 0.1367], ["As", 0.385, 0.875, 0.1367], ["As", 0.6151, 0.125, 0.1367], ["As", 0.885, 0.375, 0.1367], ["As", 0.6151, 0.625, 0.1367], ["As", 0.885, 0.875, 0.1367], ["Ga", 0.9945, 0.9993, 0.091], ["In", 0.2528, 0.2485, 0.0937], ["Ga", 0.9992, 0.5002, 0.092], ["In", 0.2618, 0.742, 0.0888], ["Ga", 0.5044, 0.9944, 0.0919], ["In", 0.7523, 0.2486, 0.0895], ["Ga", 0.505, 0.5023, 0.0893], ["In", 0.753, 0.7494, 0.0883], ["As", 0.1281, 0.3833, 0.0503], ["As", 0.3856, 0.1201, 0.0502], ["As", 0.1166, 0.8739, 0.0473], ["As", 0.4042, 0.6267, 0.0402], ["As", 0.63, 0.3853, 0.0427], ["As", 0.8821, 0.1208, 0.0426], ["As", 0.6262, 0.8883, 0.0434], ["As", 0.878, 0.6077, 0.0414], ["Ga", 0.0149, 0.2545, 0.0097], ["In", 0.2263, 0.0302, 0.006], ["Ga", 0.039, 0.7066, 0.013], ["In", 0.2749, 0.4823, 0.001], ["Ga", 0.5007, 0.2511, 0.0097], ["In", 0.7378, 0.0163, 0.9885], ["Ga", 0.5169, 0.7736, 0.9946], ["In", 0.7761, 0.4658, 0.9817], ["O", 0.0095, 0.611, 0.7982], ["O", 0.5855, 0.6824, 0.6279], ["Sc", 0.0812, 0.6127, 0.5436], ["Al", 0.6402, 0.9376, 0.5379], ["O", 0.7773, 0.8904, 0.5188], ["O", 0.4844, 0.332, 0.9035], ["Sc", 0.1691, 0.6007, 0.9201], ["O", 0.6775, 0.9245, 0.7156], ["O", 0.5524, 0.0983, 0.8804], ["Al", 0.5579, 0.9961, 0.6917], ["O", 0.2055, 0.9316, 0.6585], ["O", 0.5729, 0.6044, 0.7968], ["O", 0.0538, 0.8055, 0.7411], ["O", 0.0058, 0.6442, 0.8929], ["O", 0.6163, 0.3841, 0.8312], ["O", 0.4485, 0.326, 0.6506], ["O", 0.2219, 0.9841, 0.9442], ["Al", 0.1957, 0.4477, 0.6021], ["O", 0.2282, 0.4818, 0.5511], ["O", 0.6183, 0.4704, 0.6757], ["Al", 0.4754, 0.3594, 0.8504], ["Al", 0.0512, 0.2415, 0.5039], ["Al", 0.9041, 0.8004, 0.6539], ["O", 0.6148, 0.8369, 0.8212], ["O", 0.2345, 0.7164, 0.7006], ["Al", 0.8901, 0.3777, 0.5331], ["O", 0.2746, 0.1769, 0.7683], ["O", 0.2148, 0.0916, 0.8507], ["Sc", 0.0588, 0.7212, 0.8428], ["O", 0.7473, 0.4657, 0.7698], ["O", 0.8081, 0.74, 0.6883], ["O", 0.908, 0.2196, 0.5228], ["Al", 0.8506, 0.0893, 0.7987], ["O", 0.7389, 0.556, 0.5963], ["Sc", 0.6109, 0.2948, 0.6796], ["Al", 0.8054, 0.2799, 0.6273], ["Sc", 0.9926, 0.2394, 0.7514], ["O", 0.2637, 0.4595, 0.9343], ["O", 0.7009, 0.103, 0.4768], ["O", 0.7651, 0.0819, 0.9279], ["Al", 0.514, 0.7399, 0.8046], ["Al", 0.2215, 0.0982, 0.7266], ["O", 0.4008, 0.2353, 0.8302], ["Sc", 0.4601, 0.4982, 0.6383], ["O", 0.4511, 0.0481, 0.7277], ["Sc", 0.512, 0.8462, 0.621], ["O", 0.1919, 0.5884, 0.8538], ["Sc", 0.0856, 0.985, 0.8366], ["Al", 0.6928, 0.7044, 0.5849], ["O", 0.881, 0.5377, 0.6535], ["O", 0.1259, 0.1729, 0.4634], ["O", 0.1636, 0.0088, 0.5753], ["Al", 0.9174, 0.4351, 0.6899], ["O", 0.8292, 0.7699, 0.6044], ["Al", 0.3033, 0.7776, 0.5511], ["O", 0.9695, 0.3853, 0.7931], ["Sc", 0.7148, 0.604, 0.6615], ["O", 0.4289, 0.0118, 0.8084], ["O", 0.5284, 0.9517, 0.5044], ["O", 0.5896, 0.1635, 0.9753], ["O", 0.5575, 0.3236, 0.7429], ["O", 0.9994, 0.3829, 0.4908], ["O", 0.6583, 0.2548, 0.6185], ["Sc", 0.0861, 0.9173, 0.5324], ["O", 0.7538, 0.3369, 0.9319], ["O", 0.7794, 0.9865, 0.8336], ["O", 0.1891, 0.7211, 0.5802], ["O", 0.9597, 0.8512, 0.8214], ["Sc", 0.706, 0.2859, 0.7855], ["O", 0.8231, 0.1276, 0.6313], ["O", 0.9913, 0.2173, 0.9046], ["Al", 0.7446, 0.7444, 0.9328], ["O", 0.0448, 0.7562, 0.6617], ["O", 0.5952, 0.5668, 0.4803], ["O", 0.3559, 0.6648, 0.5207], ["O", 0.2007, 0.3082, 0.6241], ["O", 0.6144, 0.6757, 0.7187], ["Al", 0.8959, 0.5126, 0.6002], ["O", 0.2594, 0.7468, 0.9118], ["Al", 0.9029, 0.3223, 0.926], ["Al", 0.2517, 0.2125, 0.8202], ["O", 0.7825, 0.7948, 0.8805], ["Sc", 0.5952, 0.0149, 0.8304], ["Sc", 0.1699, 0.6648, 0.6364], ["O", 0.2915, 0.204, 0.9142], ["O", 0.6185, 0.1408, 0.7905], ["O", 0.3903, 0.7088, 0.8347], ["O", 0.1427, 0.2404, 0.5448], ["Al", 0.1593, 0.852, 0.7007], ["Sc", 0.6397, 0.2082, 0.9205], ["Sc", 0.3824, 0.0886, 0.8771], ["Sc", 0.0977, 0.6366, 0.7398], ["O", 0.4301, 0.557, 0.7011], ["O", 0.8144, 0.219, 0.8289], ["O", 0.8326, 0.1885, 0.7502], ["Al", 0.9317, 0.8507, 0.7677], ["O", 0.2573, 0.1922, 0.686], ["Sc", 0.5634, 0.5113, 0.7345], ["O", 0.3913, 0.8544, 0.9812], ["Al", 0.2676, 0.9725, 0.6128], ["O", 0.1491, 0.3133, 0.831], ["O", 0.9949, 0.7711, 0.5378], ["O", 0.0195, 0.992, 0.8911], ["Sc", 0.133, 0.1214, 0.9201], ["Al", 0.3316, 0.2402, 0.6429], ["O", 0.0318, 0.3367, 0.6952], ["Al", 0.3158, 0.8713, 0.9372], ["Al", 0.1104, 0.2269, 0.6707], ["Al", 0.7675, 0.8314, 0.8277], ["O", 0.7974, 0.5969, 0.9312], ["O", 0.3886, 0.4628, 0.8305], ["O", 0.1315, 0.6284, 0.9791], ["O", 0.7494, 0.3854, 0.5124], ["Al", 0.7146, 0.7832, 0.7274], ["O", 0.9385, 0.3612, 0.9764], ["O", 0.4693, 0.8621, 0.6804], ["O", 0.311, 0.122, 0.61], ["O", 0.4855, 0.4967, 0.5666], ["O", 0.9301, 0.9723, 0.5737], ["O", 0.0027, 0.1257, 0.8058], ["O", 0.5758, 0.0049, 0.6348], ["O", 0.6478, 0.1291, 0.6924], ["Al", 0.8909, 0.5161, 0.7828], ["O", 0.8069, 0.3335, 0.6781], ["O", 0.056, 0.1453, 0.6278], ["O", 0.7184, 0.6685, 0.532], ["O", 0.817, 0.8659, 0.9544], ["O", 0.8793, 0.9848, 0.7564], ["O", 0.9868, 0.0081, 0.4948], ["O", 0.609, 0.7316, 0.9528], ["Sc", 0.119, 0.4709, 0.815], ["Al", 0.9454, 0.0417, 0.6222], ["Al", 0.3537, 0.333, 0.9314], ["O", 0.7981, 0.7765, 0.7745], ["Al", 0.3064, 0.8048, 0.8634], ["O", 0.3869, 0.3355, 0.9845], ["O", 0.1117, 0.1584, 0.9807], ["Al", 0.6778, 0.515, 0.8169], ["O", 0.9318, 0.5258, 0.5467], ["Sc", 0.4172, 0.7227, 0.7086], ["Sc", 0.7994, 0.0509, 0.7054], ["O", 0.3627, 0.8686, 0.5904], ["O", 0.382, 0.4301, 0.4843], ["O", 0.9075, 0.9494, 0.6632], ["O", 0.1844, 0.8392, 0.8355], ["O", 0.2419, 0.9514, 0.7395], ["O", 0.2926, 0.5327, 0.6316], ["O", 0.0708, 0.5348, 0.6091], ["Sc", 0.8529, 0.9569, 0.9021], ["Al", 0.8804, 0.56, 0.8871], ["O", 0.6955, 0.0612, 0.5625], ["O", 0.9354, 0.4199, 0.8848], ["O", 0.8806, 0.3599, 0.5912], ["O", 0.2229, 0.5609, 0.7758], ["O", 0.6171, 0.8327, 0.574], ["Al", 0.873, 0.8355, 0.557], ["Al", 0.6718, 0.1048, 0.6134], ["Sc", 0.6456, 0.5084, 0.5374], ["Al", 0.3653, 0.5155, 0.5322], ["Sc", 0.9707, 0.2721, 0.8461], ["Al", 0.1679, 0.1606, 0.5876], ["O", 0.3783, 0.9158, 0.8885], ["O", 0.1203, 0.6066, 0.4821], ["O", 0.4344, 0.8036, 0.7633], ["O", 0.8093, 0.5641, 0.8367], ["Al", 0.3838, 0.9464, 0.7617], ["O", 0.9529, 0.5319, 0.7307], ["Sc", 0.4647, 0.1816, 0.7692], ["O", 0.2323, 0.8507, 0.5107], ["Al", 0.3157, 0.5825, 0.8214], ["Sc", 0.8348, 0.0647, 0.5207], ["O", 0.0764, 0.1305, 0.7159]]}, "structure_after_r2scan": {"lattice_angstrom": [[11.782, 0.0, 0.0], [0.0, 11.782, 0.0], [0.0, 0.0, 32.325]], "sites_fractional": [["Ga", 0.0276, 0.0404, 0.4432], ["In", 0.269, 0.2741, 0.4534], ["Ga", 0.0174, 0.4919, 0.4532], ["In", 0.2305, 0.7162, 0.4639], ["Ga", 0.5537, 0.0146, 0.4564], ["In", 0.7319, 0.2608, 0.4601], ["Ga", 0.4762, 0.4923, 0.449], ["In", 0.7017, 0.7046, 0.4712], ["As", 0.1284, 0.3804, 0.4045], ["As", 0.4013, 0.1247, 0.416], ["As", 0.1197, 0.8709, 0.4124], ["As", 0.3791, 0.6395, 0.4099], ["As", 0.6045, 0.3717, 0.408], ["As", 0.8801, 0.1502, 0.408], ["As", 0.6295, 0.8597, 0.4127], ["As", 0.8759, 0.6231, 0.4199], ["Ga", 0.0044, 0.2551, 0.3623], ["In", 0.2551, 0.9999, 0.3676], ["Ga", 0.9955, 0.7507, 0.3677], ["In", 0.2585, 0.5109, 0.362], ["Ga", 0.4977, 0.2452, 0.3636], ["In", 0.7553, 0.0007, 0.3665], ["Ga", 0.5043, 0.7564, 0.3645], ["In", 0.7523, 0.5029, 0.3672], ["As", 0.1151, 0.125, 0.3189], ["As", 0.385, 0.375, 0.3189], ["As", 0.1151, 0.625, 0.3189], ["As", 0.385, 0.875, 0.3189], ["As", 0.6151, 0.125, 0.3189], ["As", 0.885, 0.375, 0.3189], ["As", 0.6151, 0.625, 0.3189], ["As", 0.885, 0.875, 0.3189], ["Ga", 0.0, 0.0, 0.2733], ["In", 0.25, 0.25, 0.2733], ["Ga", 0.0, 0.5, 0.2733], ["In", 0.25, 0.75, 0.2733], ["Ga", 0.5, 0.0, 0.2733], ["In", 0.75, 0.25, 0.2733], ["Ga", 0.5, 0.5, 0.2733], ["In", 0.75, 0.75, 0.2733], ["As", 0.1151, 0.375, 0.2278], ["As", 0.385, 0.125, 0.2278], ["As", 0.1151, 0.875, 0.2278], ["As", 0.385, 0.625, 0.2278], ["As", 0.6151, 0.375, 0.2278], ["As", 0.885, 0.125, 0.2278], ["As", 0.6151, 0.875, 0.2278], ["As", 0.885, 0.625, 0.2278], ["Ga", 0.0, 0.25, 0.1822], ["In", 0.25, 0.0, 0.1822], ["Ga", 0.0, 0.75, 0.1822], ["In", 0.25, 0.5, 0.1822], ["Ga", 0.5, 0.25, 0.1822], ["In", 0.75, 0.0, 0.1822], ["Ga", 0.5, 0.75, 0.1822], ["In", 0.75, 0.5, 0.1822], ["As", 0.1151, 0.125, 0.1367], ["As", 0.385, 0.375, 0.1367], ["As", 0.1151, 0.625, 0.1367], ["As", 0.385, 0.875, 0.1367], ["As", 0.6151, 0.125, 0.1367], ["As", 0.885, 0.375, 0.1367], ["As", 0.6151, 0.625, 0.1367], ["As", 0.885, 0.875, 0.1367], ["Ga", 0.9926, 1.0, 0.0902], ["In", 0.2493, 0.251, 0.0934], ["Ga", 0.9964, 0.5009, 0.0916], ["In", 0.2565, 0.7462, 0.089], ["Ga", 0.5021, 0.9958, 0.092], ["In", 0.7504, 0.249, 0.0893], ["Ga", 0.5022, 0.5026, 0.0898], ["In", 0.7509, 0.7503, 0.0882], ["As", 0.1187, 0.3789, 0.0493], ["As", 0.3792, 0.1184, 0.0503], ["As", 0.1122, 0.8746, 0.0451], ["As", 0.3948, 0.6241, 0.0417], ["As", 0.6215, 0.3826, 0.0428], ["As", 0.8722, 0.1146, 0.0418], ["As", 0.6171, 0.8847, 0.0435], ["As", 0.8694, 0.6041, 0.0414], ["Ga", 0.0039, 0.2484, 0.0093], ["In", 0.2272, 0.0277, 0.0031], ["Ga", 0.0297, 0.7048, 0.014], ["In", 0.2634, 0.4829, 0.0016], ["Ga", 0.4902, 0.2501, 0.0093], ["In", 0.7223, 0.0113, 0.9873], ["Ga", 0.5015, 0.7668, 0.9968], ["In", 0.761, 0.4582, 0.982], ["O", 0.9807, 0.594, 0.7996], ["O", 0.5661, 0.672, 0.6286], ["Sc", 0.0596, 0.5985, 0.5435], ["Al", 0.6186, 0.9234, 0.5366], ["O", 0.7559, 0.8761, 0.5172], ["O", 0.4641, 0.3197, 0.9039], ["Sc", 0.1476, 0.5938, 0.921], ["O", 0.6515, 0.9068, 0.7154], ["O", 0.5217, 0.0867, 0.8828], ["Al", 0.5333, 0.9803, 0.6913], ["O", 0.1794, 0.9121, 0.6585], ["O", 0.5433, 0.5858, 0.7963], ["O", 0.0259, 0.7863, 0.7421], ["O", 0.9805, 0.6355, 0.8935], ["O", 0.588, 0.3674, 0.831], ["O", 0.4224, 0.3072, 0.6514], ["O", 0.2329, 0.9908, 0.9393], ["Al", 0.1724, 0.43, 0.602], ["O", 0.2088, 0.4653, 0.5515], ["O", 0.5918, 0.4531, 0.6753], ["Al", 0.4482, 0.3419, 0.8505], ["Al", 0.0333, 0.2323, 0.5042], ["Al", 0.8793, 0.7856, 0.6544], ["O", 0.5832, 0.8191, 0.822], ["O", 0.2074, 0.6967, 0.701], ["Al", 0.8704, 0.365, 0.5329], ["O", 0.2454, 0.1544, 0.7697], ["O", 0.1906, 0.0787, 0.854], ["Sc", 0.0343, 0.7083, 0.8428], ["O", 0.7198, 0.4487, 0.7702], ["O", 0.7843, 0.7239, 0.6889], ["O", 0.8881, 0.2078, 0.5212], ["Al", 0.8205, 0.0721, 0.7995], ["O", 0.715, 0.5415, 0.5967], ["Sc", 0.5852, 0.2768, 0.6797], ["Al", 0.7797, 0.2648, 0.627], ["Sc", 0.966, 0.2222, 0.7525], ["O", 0.2473, 0.4579, 0.9354], ["O", 0.6863, 0.094, 0.476], ["O", 0.7432, 0.0715, 0.9261], ["Al", 0.4849, 0.7216, 0.8038], ["Al", 0.1926, 0.0787, 0.7272], ["O", 0.3749, 0.2173, 0.831], ["Sc", 0.4356, 0.4776, 0.6376], ["O", 0.4236, 0.0308, 0.7259], ["Sc", 0.4899, 0.8331, 0.6203], ["O", 0.1647, 0.5755, 0.8553], ["Sc", 0.0616, 0.9715, 0.8378], ["Al", 0.6714, 0.6916, 0.5858], ["O", 0.8566, 0.5208, 0.6538], ["O", 0.1142, 0.1642, 0.4654], ["O", 0.1384, 0.9936, 0.5758], ["Al", 0.8916, 0.4177, 0.6902], ["O", 0.8069, 0.7567, 0.605], ["Al", 0.2794, 0.762, 0.552], ["O", 0.9404, 0.3685, 0.7942], ["Sc", 0.6901, 0.5879, 0.6621], ["O", 0.4034, 0.994, 0.8052], ["O", 0.5095, 0.9418, 0.5024], ["O", 0.5758, 0.1583, 0.9751], ["O", 0.5316, 0.3053, 0.743], ["O", 0.9814, 0.3733, 0.4908], ["O", 0.6328, 0.2388, 0.6185], ["Sc", 0.0621, 0.9023, 0.5323], ["O", 0.7369, 0.3282, 0.9323], ["O", 0.7487, 0.9698, 0.8342], ["O", 0.1654, 0.7046, 0.5809], ["O", 0.9374, 0.8405, 0.8221], ["Sc", 0.6761, 0.2677, 0.7856], ["O", 0.7975, 0.1126, 0.63], ["O", 0.9681, 0.2072, 0.9053], ["Al", 0.7241, 0.733, 0.9331], ["O", 0.0201, 0.7417, 0.6624], ["O", 0.5813, 0.562, 0.4821], ["O", 0.3363, 0.651, 0.5223], ["O", 0.1752, 0.2925, 0.6258], ["O", 0.5912, 0.6563, 0.7186], ["Al", 0.8719, 0.497, 0.6005], ["O", 0.2395, 0.7399, 0.9124], ["Al", 0.8855, 0.3162, 0.9264], ["Al", 0.2267, 0.1953, 0.8213], ["O", 0.7563, 0.779, 0.8803], ["Sc", 0.5593, 0.9976, 0.8328], ["Sc", 0.1448, 0.6469, 0.6369], ["O", 0.2633, 0.2076, 0.915], ["O", 0.5899, 0.1229, 0.7924], ["O", 0.3616, 0.6914, 0.8339], ["O", 0.116, 0.2296, 0.5475], ["Al", 0.1297, 0.8314, 0.7], ["Sc", 0.6203, 0.1996, 0.9193], ["Sc", 0.3514, 0.0783, 0.8851], ["Sc", 0.0698, 0.6174, 0.7411], ["O", 0.4043, 0.5391, 0.701], ["O", 0.7845, 0.2014, 0.8302], ["O", 0.8053, 0.1726, 0.7513], ["Al", 0.9054, 0.8354, 0.7688], ["O", 0.2293, 0.1751, 0.6875], ["Sc", 0.5357, 0.4926, 0.7341], ["O", 0.378, 0.8497, 0.9811], ["Al", 0.2415, 0.9558, 0.6133], ["O", 0.1198, 0.294, 0.8301], ["O", 0.9718, 0.7556, 0.538], ["O", 0.9975, 0.9807, 0.8927], ["Sc", 0.1097, 0.1152, 0.9198], ["Al", 0.3045, 0.2224, 0.6445], ["O", 0.0052, 0.3193, 0.6964], ["Al", 0.308, 0.8609, 0.9355], ["Al", 0.0835, 0.21, 0.6716], ["Al", 0.7339, 0.8158, 0.828], ["O", 0.7769, 0.5855, 0.9319], ["O", 0.3569, 0.4443, 0.8331], ["O", 0.1205, 0.6224, 0.981], ["O", 0.7298, 0.3738, 0.5126], ["Al", 0.6892, 0.7659, 0.7275], ["O", 0.9246, 0.3554, 0.9765], ["O", 0.4454, 0.8458, 0.6797], ["O", 0.2844, 0.1049, 0.6115], ["O", 0.4653, 0.4823, 0.5679], ["O", 0.9058, 0.9564, 0.5731], ["O", 0.9727, 0.1088, 0.8074], ["O", 0.5541, 0.991, 0.6346], ["O", 0.6228, 0.1129, 0.6941], ["Al", 0.8626, 0.4991, 0.7832], ["O", 0.7812, 0.3166, 0.6781], ["O", 0.03, 0.1283, 0.6287], ["O", 0.7067, 0.6584, 0.5335], ["O", 0.7956, 0.8567, 0.9534], ["O", 0.8512, 0.9688, 0.7572], ["O", 0.9675, 0.9948, 0.4937], ["O", 0.591, 0.7205, 0.955], ["Sc", 0.0882, 0.4542, 0.818], ["Al", 0.9189, 0.0257, 0.6218], ["Al", 0.3349, 0.3307, 0.9323], ["O", 0.7709, 0.7617, 0.7757], ["Al", 0.2843, 0.7921, 0.8626], ["O", 0.3743, 0.3341, 0.985], ["O", 0.0983, 0.1468, 0.9809], ["Al", 0.6497, 0.4984, 0.8169], ["O", 0.9103, 0.5117, 0.5475], ["Sc", 0.3911, 0.705, 0.7071], ["Sc", 0.7733, 0.0338, 0.7059], ["O", 0.338, 0.8531, 0.5912], ["O", 0.3689, 0.4205, 0.4847], ["O", 0.8814, 0.9346, 0.6633], ["O", 0.16, 0.8264, 0.8366], ["O", 0.2143, 0.9317, 0.7389], ["O", 0.269, 0.516, 0.6317], ["O", 0.0477, 0.5172, 0.6099], ["Sc", 0.8286, 0.9438, 0.9005], ["Al", 0.8562, 0.5492, 0.8867], ["O", 0.6738, 0.0464, 0.561], ["O", 0.9178, 0.4109, 0.8841], ["O", 0.8558, 0.3448, 0.5911], ["O", 0.1925, 0.542, 0.7778], ["O", 0.5955, 0.8194, 0.5731], ["Al", 0.8485, 0.8185, 0.5564], ["Al", 0.648, 0.0898, 0.6115], ["Sc", 0.6285, 0.497, 0.5377], ["Al", 0.3457, 0.5021, 0.533], ["Sc", 0.9407, 0.2551, 0.8461], ["Al", 0.1421, 0.1446, 0.5887], ["O", 0.3671, 0.8985, 0.8857], ["O", 0.1054, 0.5955, 0.4829], ["O", 0.408, 0.7842, 0.7619], ["O", 0.7809, 0.5471, 0.8372], ["Al", 0.3575, 0.927, 0.7593], ["O", 0.9255, 0.5138, 0.7314], ["Sc", 0.4364, 0.1592, 0.7698], ["O", 0.2089, 0.8355, 0.512], ["Al", 0.287, 0.5645, 0.8223], ["Sc", 0.8152, 0.0511, 0.5189], ["O", 0.0476, 0.1125, 0.7167]]}, "definitions": "The barrier for holes is the channel's valence edge less the insulator's, and that for electrons is the insulator's conduction edge less the channel's. By our own rule, the glass's valence edge passes over one filled level for every 20 anions, which in oxides usually puts it 0.2 to 0.7 eV under the highest, and with nitrogen can put it further. Its conduction edge passes over up to as many empty levels that are spread over fewer than ten atoms.", "run_times": ["r²SCAN and HSE06 on the channel's crystal in our DFT code (8 atoms): 279 s on 16 vCPUs (AMD EPYC).", "melt, quench and vibrations of the glass with PET-MAD, 6 runs (120 atoms): 1,468 to 2,858 s each on 4 vCPUs (AMD EPYC, Intel Xeon).", "r²SCAN relaxation of the glass in our DFT code, 6 runs (120 atoms): 139 to 681 s each on 16 vCPUs (AMD EPYC).", "levels of the glass in our DFT code, once with HSE06 and twice with dielectric-dependent PBE0, 6 runs (120 atoms): 236 to 462 s each on 16 vCPUs (AMD EPYC, Intel Xeon).", "melt and quench of the insulator on the channel with PET-MAD, 10 runs (260 atoms): 1,115 to 1,648 s each on 16 vCPUs (AMD EPYC).", "r²SCAN relaxation of the stack in our DFT code, 10 runs (260 atoms): 337 to 635 s each on 16 vCPUs (Intel Xeon)."]}